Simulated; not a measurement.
{"formula": "BaBiO3", "space_group": "Fm-3m", "property": "shifts of the vibrations at Γ with pressure", "method": {"name": "harmonic modes at Γ, from force constants by perturbation theory in r²SCAN, in cells with 2% less and more volume, with the shape and atoms relaxed", "program": "The DFT code, with our own scripts for the modes and their slopes", "known_error": "In our only test on a metal, Sb, the slope was nearly twice the measured one, while in 14 insulators without moments, half of 62 measured slopes, all under 10 cm⁻¹ per GPa, were met within 0.4."}, "notes": ["A Grüneisen parameter is −d ln ν/d ln V, and a slope is that times the frequency over the bulk modulus, both at zero pressure and 0 K.", "A line whose frequency is imaginary or zero is given no shift.", "In our tests, two codes' Grüneisen parameters differed by up to 0.15 for lines above 170 cm⁻¹, and mostly by up to 0.4 for those from 90 to 150, and none under 90 was compared. For a line near 90 cm⁻¹ that pressure softens fast, they were −5.9 and −4.4.", "A negative frequency is an imaginary one.", "The k-points can move a metal's low modes far: in our tests a denser mesh raised one by half in one metal, and made a large imaginary one real in another.", "The vibrations are calculated without spin–orbit coupling, which can shift them with such heavy atoms."], "caution": "Some of these results are doubtful; see the notes after them.", "values": {"highest_mode_slope_cm-1_per_GPa": null, "highest_mode_gruneisen_parameter": null, "least_gruneisen_parameter_of_modes_from_50_cm-1": null, "modes": [{"frequency_cm-1": -130, "symmetry": "T1g", "allowed_in": "neither Raman nor infrared", "gruneisen_parameter": null, "slope_cm-1_per_GPa": null, "kinetic_energy_and_motion": "O 100%"}, {"frequency_cm-1": 55, "symmetry": "T1u", "allowed_in": "infrared", "gruneisen_parameter": null, "slope_cm-1_per_GPa": null, "kinetic_energy_and_motion": "Ba 58%, O 26%, Bi 16%"}, {"frequency_cm-1": 66, "symmetry": "T2g", "allowed_in": "Raman", "gruneisen_parameter": null, "slope_cm-1_per_GPa": null, "kinetic_energy_and_motion": "Ba 97%"}, {"frequency_cm-1": 142, "symmetry": "T2u", "allowed_in": "neither Raman nor infrared", "gruneisen_parameter": null, "slope_cm-1_per_GPa": null, "kinetic_energy_and_motion": "O 100%"}, {"frequency_cm-1": 149, "symmetry": "T1u", "allowed_in": "infrared", "gruneisen_parameter": null, "slope_cm-1_per_GPa": null, "kinetic_energy_and_motion": "Bi 65%, O 29%"}, {"frequency_cm-1": 216, "symmetry": "T1u", "allowed_in": "infrared", "gruneisen_parameter": null, "slope_cm-1_per_GPa": null, "kinetic_energy_and_motion": "Bi 63%, O 36%"}, {"frequency_cm-1": 281, "symmetry": "T2g", "allowed_in": "Raman", "gruneisen_parameter": null, "slope_cm-1_per_GPa": null, "kinetic_energy_and_motion": "O 97%"}, {"frequency_cm-1": 464, "symmetry": "T1u", "allowed_in": "infrared", "gruneisen_parameter": null, "slope_cm-1_per_GPa": null, "kinetic_energy_and_motion": "O 96%; stretches Bi–O"}, {"frequency_cm-1": 486, "symmetry": "A1g", "allowed_in": "Raman", "gruneisen_parameter": null, "slope_cm-1_per_GPa": null, "kinetic_energy_and_motion": "O 100%; stretches Bi–O"}, {"frequency_cm-1": 530, "symmetry": "Eg", "allowed_in": "Raman", "gruneisen_parameter": null, "slope_cm-1_per_GPa": null, "kinetic_energy_and_motion": "O 100%; stretches Bi–O"}], "bulk_modulus_GPa": 121}, "measured": ["Measured on BaBiO3 (C2/m): bulk modulus 157 GPa (high-pressure X-ray diffraction)."], "structure": {"cell": {"a": 8.742}, "sites": [["Ba", "8c", 0.25, 0.25, 0.25], ["Bi", "4a", 0, 0, 0], ["Bi", "4b", 0.5, 0.5, 0.5], ["O", "24e", 0.2418, 0, 0]], "relaxed_in": "r²SCAN", "starting_structure": "a calculated one from the Materials Project"}, "ground_state": {"method": "r²SCAN", "program": "dft", "energy_above_hull_meV_per_atom": 21, "magnetic_order": "none"}, "notes_on_the_results": {"notes": ["If it's really a metal, free electrons largely hide the infrared lines.", "An imaginary frequency means that in r²SCAN the crystal would distort along that vibration. Moving the atoms along the vibration at 130i cm⁻¹ would lower the space group to I4/m, R-3 or C2/m, or further, depending on how its components are combined.", "No shift counts as a value, since the structure is unstable as calculated.", "Its harmonic spectrum, by frozen waves, has a mode of 130i cm⁻¹ at Γ, so the crystal may distort at 0 K, and all of this is for the undistorted structure.", "The remaining notes are on the crystal's structure and ground state.", "The crystal lies 21 meV per atom above another structure of this formula, a measured one (COD 2100570) in space group C2/m.", "The ground state's bands, in r²SCAN, touch or overlap only slightly, and that functional can close a real gap."]}, "run_times": {"this_property": ["r²SCAN relaxation in a fixed cell, 3 runs (10 atoms, 8×8×8 k-mesh): from 8 s (1 step) to 9 s (3 steps) on 16 vCPUs (AMD EPYC), summing to 25 s.", "r²SCAN DFPT Γ-point phonons with their ground state, 3 runs (10 atoms, 8×8×8 k-mesh): 4.0 to 4.9 min each on 16 vCPUs (AMD EPYC), summing to 14 min.", "Together these used 3.7 vCPU-hours."]}}